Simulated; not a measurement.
{"formula": "ErTmO2Se", "space_group": "P2_1/m", "property": "orbital make-up of the electronic states", "method": {"name": "r²SCAN, with Löwdin's projections of the states", "program": "our DFT code", "known_error": "In our tests on 61 crystals, our DFT code and VASP agreed within 0.05 eV on a centre and 1 point on a share nine times in ten, but another choice of orbitals often changes a share by 10 to 60% of itself, and typically moves a centre by 0.1 eV, or by 0.3 for an early metal's d and 0.7 for a metal's p."}, "notes": ["Our DFT code projects the states on free atoms' orbitals, made orthogonal by Löwdin's method, and our own script averages over energy, so counts and shares are approximate.", "A shell's centre is the mean energy of the middle 80% of its filled states, over all its element's atoms, and its marks are the means around their 10% and 90% points. Its count includes its share of the bonds, so a formally empty shell has one too.", "What a shell has below the lowest energy that is counted, as in the 2s bands of N, O and F, is left out, so its count can be short.", "Energies are from the valence-band top, and states are counted down to −12 eV. A shell may have gaps between its marks, so its centre is a mean and needn't be a level. Weight in a distant band can pull a mark far out, and the centre too.", "The shares of the highest filled and the lowest empty state are means over any states that are degenerate with them. Those within 0.3 eV can differ, since a flatter band nearby can outweigh that state.", "The rest of the states lies in shells that aren't named, such as most elements' outer s, or in no orbital, as between the atoms. Most metals' empty p shells aren't projected on, so their neighbours' counts and shares take in part of that weight.", "The d shells of Er and Tm are wide enough to take in part of the neighbours' states, so their weight in the filled states can be too high.", "These states are calculated without spin–orbit coupling, which would split Se 4p.", "The remaining notes are on the crystal's structure and ground state.", "Er and Tm are calculated as trivalent, with their 4f electrons held in the core, so those moments and levels are left out. Their PAW files are pslibrary's, regenerated with an added f projector that was set by agreement with VASP.", "Tm's empty 4f level may really lie below the conduction band, and narrow the gap.", "The gap in r²SCAN is usually too narrow, unless a real 4f level lies inside it."], "structure": {"cell": {"a": 6.342, "b": 3.935, "c": 7.428, "beta": 106.99}, "sites": [["Er", "2e", 0.1794, 0.25, 0.4237], ["Tm", "2e", 0.1755, 0.25, 0.9158], ["O", "2e", 0.9795, 0.25, 0.6234], ["O", "2e", 0.9873, 0.25, 0.1186], ["Se", "2e", 0.5449, 0.25, 0.26]], "relaxed_in": "r²SCAN", "starting_structure": "a calculated one from the Alexandria database"}, "values": {"filled_shells": {"Er 5d": {"electrons_per_atom": 1.4, "centre_eV": -3.42, "lower_mark_eV": -6.9, "upper_mark_eV": -1.3}, "Tm 5d": {"electrons_per_atom": 1.4, "centre_eV": -3.36, "lower_mark_eV": -6.7, "upper_mark_eV": -1.3}, "O 2p": {"electrons_per_atom": 4.9, "centre_eV": -3.27, "lower_mark_eV": -4.5, "upper_mark_eV": -1.7}, "Se 4p": {"electrons_per_atom": 4.8, "centre_eV": -1.47, "lower_mark_eV": -3.1, "upper_mark_eV": -0.6}}, "shares_within_0.3_eV_of_the_valence_band_top_percent": {"Se 4p": 84, "O 2p": 6, "Er 5d": 4, "Tm 5d": 4, "the rest": 1}, "shares_within_0.3_eV_of_the_conduction_band_bottom_percent": {"Er 5d": 44, "Tm 5d": 27, "O 2p": 5, "Se 4p": 1, "the rest": 23}, "shares_of_the_highest_filled_state_percent": {"Se 4p": 86, "O 2p": 6, "Er 5d": 4, "Tm 5d": 4, "the rest": 1}, "shares_of_the_lowest_empty_state_percent": {"Er 5d": 54, "Tm 5d": 21, "O 2p": 5, "the rest": 20}}, "ground_state": {"method": "r²SCAN", "program": "our DFT code", "energy_above_hull_meV_per_atom": 0, "magnetic_order_without_4f_moments": "none"}, "run_times": {"this_property": ["Our DFT code, r²SCAN single point with density of states (10 atoms, 112 k-points, 1,008-point k-mesh for the density of states): 30 s on 16 vCPUs (Intel Xeon)."]}}